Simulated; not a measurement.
{"formula": "Cu2MnSiS4", "space_group": "I-42m", "property": "piezoelectric response", "method": {"name": "r²SCAN, from the Berry phases and stresses of strained cells, the Born charges and the vibrations at Γ, at 0 K, with those charges from Berry phases, and with the electronic permittivity in PBEsol+U (U = 3.9 eV on Mn), in its magnetic order and averaged over that order's domains", "program": "dft", "known_error": "In our tests of r²SCAN on three crystals like wurtzite, d₃₃ was 2 to 20% from the measured one, and a soft crystal's coefficients, or those whose electrons' and atoms' parts largely cancel, can be much further off; none of those tests was on a magnet."}, "notes": ["The coefficients are the independent ones of one structural domain, in Voigt's notation, with x along a and y in the plane of a and b. e is for a held strain, and d for a free crystal. Both change sign in the inverted crystal.", "The remaining notes are on the crystal's structure and ground state.", "r²SCAN can choose the wrong magnetic order, or give one to a crystal that really has none."], "caution": "Some of these results are doubtful; see the notes after them.", "values": {"largest_longitudinal_e_C_per_m2": 0.19, "largest_longitudinal_d_pC_per_N": 2.2, "largest_shear_d_pC_per_N": 5.1, "size_of_hydrostatic_d_pC_per_N": 0.0, "largest_longitudinal_g_mV_m_per_N": 25.6, "largest_thickness_coupling_k2_percent": 0.3, "largest_shear_thickness_coupling_k2_percent": 0.9, "largest_clamped_film_e31f_C_per_m2": 0.22, "largest_harvesting_figure_GPa": 0.61, "e_C_per_m2": {"e14": -0.13, "e36": -0.22}, "d_pC_per_N": {"d14": -3.1, "d36": -5.1}, "elastic_constants_GPa": {"C11": 111, "C12": 75.1, "C13": 67.6, "C33": 105, "C44": 41.2, "C66": 43.7}}, "structure": {"cell": {"a": 5.349, "c": 10.263}, "sites": [["Cu", "4d", 0, 0.5, 0.25], ["Mn", "2a", 0, 0, 0], ["Si", "2b", 0, 0, 0.5], ["S", "8i", 0.2277, 0.2277, 0.3753]], "relaxed_in": "r²SCAN", "starting_structure": "a calculated one from the Alexandria database"}, "ground_state": {"method": "r²SCAN", "program": "dft", "energy_above_hull_meV_per_atom": 0, "magnetic_order": "antiferromagnetic"}, "notes_on_the_results": {"notes": ["Those differ slightly, which adds to the error of any difference between the runs, and can by itself fail a check.", "Perturbation theory here doesn't take r²SCAN with spin, so the electronic permittivity, on which k² and g rest in part, is PBEsol+U's. HSE06 gave no electronic permittivity. The response to a field didn't converge with the k-points of our usual mesh, and no finer one was run. So PBEsol stood in for HSE06, with a U of 3.9 eV on Mn. In our tests PBEsol+U's value was 8 to 34% above HSE06's in seven magnets, and 81% in one with a narrow gap, so it doesn't compare well with another crystal's in HSE06.", "The longitudinal e is largest in size along (x, y, z) = (0.58, 0.58, 0.58), at −0.19 C/m². Of that, +0.68 comes from the electrons with the atoms held, and −0.87 from the atoms' shifts.", "A plate's most nearly longitudinal thickness vibration has a coupling k² of up to 0.3%, with the plate's normal along (x, y, z) = (0.56, 0.56, 0.60). Along it, the static permittivity with the cell held is 9.6, and the stiffness against stretching is 139 GPa. A shear thickness vibration's k² is up to 0.9%, with the normal along (x, y, z) = (0.70, 0.00, 0.72). Its motion is along (x, y, z) = (0.00, 1.00, 0.00), with an e of 0.18 C/m² in size and a stiffness at zero field of 42.4 GPa. The static permittivity along that normal is 9.5.", "In a film that its substrate holds in the plane, the transverse coefficient e₃₁,f, which is the charge on its faces for a stretch in the plane, is up to 0.22 C/m² in size, with the film's normal along c. With that normal, e₃₁,f is −0.22 C/m² for a stretch along (x, y, z) = (0.71, 0.71, 0.00), against +0.22 for one across that. Of the −0.22, +0.52 comes from the electrons with the atoms held, and −0.74 from the atoms' shifts, to which the vibration at 497 cm⁻¹ (63% Si and 37% S, by kinetic energy) gives −0.38. The harvesting figure e₃₁,f²/ε is up to 0.61 GPa, with the normal along c, where the film's relative permittivity is 9.3.", "In size, the largest longitudinal d is 2.2 pC/N, along (x, y, z) = (0.58, 0.58, 0.58). The largest voltage coefficient g of a plate with electrodes on its faces, which is d over the free crystal's permittivity, both along its normal, is 25.6 mV m/N, along (x, y, z) = (0.57, 0.57, 0.58). The largest shear coefficient of any cut is 5.1 pC/N in size, with the field along c, and the shear in the plane normal to the field. The crystal isn't polar, so an equal pressure on all sides gives no polarisation.", "The electrons' and the atoms' parts largely cancel, so e and the figures that follow from it are rough.", "For comparison, the crystal was relaxed again and calculated wholly in PBEsol, with a U of 3.9 eV on Mn. Its volume there is 1.1% smaller. Its gap on the k-mesh is then 1.60 eV. That gives a largest longitudinal e of 0.20 C/m² and d of 2.5 pC/N. That relaxation, and any run in PBEsol with phonons or Berry phases, count in this record's times, but not in its values.", "The remaining notes are on the crystal's structure and ground state.", "Without a U, the gap in r²SCAN of a compound with moments on an open d shell can be several times too narrow."]}, "run_times": {"this_property": ["r²SCAN finite-difference Γ-point phonons with their ground state (16 atoms, 64 k-points, spin-polarised): 5.7 min on 16 vCPUs (Intel Xeon).", "r²SCAN single point with Berry-phase polarisation, 34 runs (16 atoms, 6×6×6 k-mesh, spin-polarised): 25 s to 2.0 min each on 16 vCPUs, summing to 41 min.", "HSE06 single point (16 atoms, 25 k-points, spin-polarised): 34 s on 16 vCPUs (Intel Xeon).", "HSE06 DFPT permittivity and Born charges with their ground state (16 atoms, 25 k-points, spin-polarised): 24 min on 32 vCPUs (Intel Xeon).", "PBEsol+U single point (16 atoms, 50 k-points, spin-polarised): 22 s on 4 vCPUs (AMD EPYC).", "PBEsol+U single point, 2 runs (16 atoms, 144 k-points, spin-polarised): 16 to 17 s each on 16 vCPUs.", "PBEsol+U single point with band energies, 4 runs (16 atoms, 144 k-points, spin-polarised): from 17 s (bands at 5 k-points) to 51 s (bands at 77 k-points) on 16 vCPUs, summing to 2.0 min.", "PBEsol+U DFPT permittivity and Born charges with their ground state (16 atoms, 25 k-points, spin-polarised): 3.0 min on 16 vCPUs (Intel Xeon).", "PBEsol+U DFPT permittivity and Born charges with their ground state (16 atoms, 64 k-points, further k-points of its own for the field's response, spin-polarised): 70 s on 16 vCPUs (Intel Xeon).", "PBEsol+U relaxation (16 atoms, 50 k-points, spin-polarised, 5 steps): 14 s on 16 vCPUs (AMD EPYC).", "PBEsol+U DFPT Γ-point phonons, permittivity and Born charges with their ground state (16 atoms, 64 k-points, further k-points of its own for the field's response, spin-polarised): 3.7 min on 16 vCPUs (Intel Xeon).", "PBEsol+U single point with Berry-phase polarisation, 9 runs (16 atoms, 6×6×6 k-mesh, spin-polarised): 21 to 68 s each on 16 vCPUs (Intel Xeon), summing to 6.8 min.", "Together these used 30 vCPU-hours."]}}